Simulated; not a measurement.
{"film": "amorphous In–Ga–Zn oxide (In:Ga:Zn = 3:2:1)", "defect": "one H in an oxygen vacancy", "method": "Plane-wave PAW DFT in VASP 6.6.1, with the potentials In_d, Ga_d_GW, Zn, O and H, at 450 eV, in a periodic amorphous cell of about 72 metal atoms, made self-consistent at the one k-point (¼, ¼, ¼). Each run begins with a rough one in PBEsol, which in a charged cell gives a BRMIX warning, as it starts from neutral atoms. Every run is a single point at a structure that r²SCAN relaxed in our DFT code, in a cell that a learned potential had quenched. A defect's structure is a minimum from a search about one site. It needn't be the lowest there, nor its charge the stable one. The cell has one defect for about 100 O, and a uniform background cancels any charge. Its O are matched to the perfect film's by the least movement, which also names any vacant site, and a distance from the defect is from the nearest of that site and its H. r²SCAN and LAK are meta-GGAs, and HSE06 is a screened hybrid. A shift is a core electron's binding energy, as XPS sees it, less its element's mean in the perfect cell. An initial-state shift has no hole, and is that of the depth of r²SCAN's 1s level, for the metals too. A shift with the hole comes from the cost in total energy of taking an electron from one atom's O 1s, In 3d, Ga 2p or Zn 2p shell and out of the cell, while the valence electrons relax, without spin, and the atoms and the other core electrons are held. That cost less the 1s level's depth is set against its mean over eight O, or two atoms of that metal, drawn at random from the perfect cell, and the difference is added to the initial-state shift. A defect's cell is aligned with the perfect one on the levels of the half of the atoms that lie furthest from the defect. The atoms described are any hydroxyl's O, the nearest metal to any H on metal and, where electrons are trapped, the nearby metal or pair of metals whose spheres gain most s electrons in r²SCAN. Beside an H, those must also match the metals that hold the electrons in our DFT code. If that leaves no O or no metal, the most changed one is added, which is that within 4 Å whose 1s level the defect moves most, up or down. In, Ga and Zn count as bonded to O within 2.65, 2.35 and 2.5 Å, and to H within 2.45, 2.2 and 2.25, and H to O within 1.3.", "film's_making": "The film is modelled by 8 cubic, periodic and stoichiometric cells of 174 atoms, with no surface and no hydrogen of their own. A learned potential cooled each from a melt, at 10 K/ps from 1,900 to 700 K, at no pressure. r²SCAN relaxed the cells to zero pressure, though a cube keeps a shear stress of about 1 GPa, and aged them: it put a vacancy (neutral, and +2) or a proton at each O, or a hydride beside each metal atom, relaxed, undid that and relaxed again, and kept any form that was over 0.04 eV lower with no O–O or metal–metal bond. A wider search can still find lower ones. A sputtered or ALD film isn't made so, and its structure may differ.", "known_errors": "An initial-state shift can have the wrong sign beside a defect: in our first 450 or so defects, r²SCAN's hole added 0.4 to 1.0 eV at a hydroxyl, and took 0.3 to 1.0 eV from a metal with trapped electrons, 0.2 ± 0.1 from a hydride's metal and 0.1 ± 0.2 from an O beside a vacancy. Beside a charged defect that was alone, with no free carriers, the shifts would be roughly 0.2 eV higher for each positive charge and lower for each negative one, which can be 100% of them, and that isn't added. The few drawn atoms leave the zero of the shifts with a hole unsure by about 0.04 eV, or 8% of a shift of 0.5 eV. In five defects' cells, a cutoff of 600 eV or four k-points moved r²SCAN's shifts by at most 0.01 eV, or 2% of their mean size. Between gases, such shifts were within about 5% of those of PySCF with all electrons, though each metal had only two or three gases. No larger cell was tried, and no second code has repeated a film.", "lab_check": "Against hydroxyls' measured O 1s shifts in eight crystalline hydroxides and oxyhydroxides, r²SCAN's were 14% (0.16 eV) off on average, mostly too small, which passes our bar of 25%. LAK's and HSE06's were 12% off. In amorphous InGaZnO₄, ZnGa₂O₄ and ZnAl₂O₄, seven separations of O 1s from a metal's line, less the same in that metal's own oxide, were 92% (0.23 eV) off in r²SCAN, which misses that bar, though the sources themselves scatter by 0.1 to 0.3 eV. The shifts of metal–metal bonds in GaSe and InSe had the right sign and were 33% too small, but are too few for a test. No shift at a vacancy or a hydride was checked.", "series": "XPS shifts: single H atoms in oxygen vacancies in amorphous In–Ga–Zn oxide (In:Ga:Zn = 3:2:1)", "cell": {"name": "cell 3, site 129", "atoms_with_no_defect": "In36 Ga24 Zn12 O102", "side_Å": 12.99, "film's_density_g/cm³": 6.15}, "charge": "+1", "hydrogen_is": "H on metal", "metals_about_the_vacant_site_in_the_perfect_film": "InGaZn2", "atoms_within_4_Å_of_the_defect_or_described_below,_by_their_numbers_in_this_cell,_xyz_in_Å": "the vacant site: -0.50 0.03 0.64; H 173: 0.00 0.00 0.00; Ga 56: 0.13 -1.58 -0.18; Zn 68: 0.92 1.07 -0.81; O 90: -0.89 -2.01 1.29; In 12: 0.59 1.23 2.49; O 152: -1.96 0.02 -1.60; Zn 60: -2.97 0.05 -0.01; O 128: 0.73 2.36 0.67; O 101: -0.09 -0.52 3.40; O 91: -2.76 1.80 0.76; O 165: 1.84 -2.15 -0.55; O 166: 2.25 -0.13 1.96; O 130: -0.38 -2.32 -1.92; O 98: 0.44 1.62 -2.56; Ga 47: -1.69 -1.48 3.20; O 106: 2.91 1.23 -0.63; O 117: -1.17 2.40 2.94; In 20: -1.14 3.45 1.06; In 22: -2.04 1.94 -2.40; Ga 54: 3.63 0.27 0.85; O 110: -3.04 -0.23 3.38; Zn 70: -3.16 1.63 2.75; In 28: -1.52 -1.14 -3.29; O 132: -1.29 3.51 -1.16; In 34: 1.78 -1.54 3.50", "about_this_form": ["The film doesn't go back once this defect is undone, so its changes include a lasting rearrangement."], "atoms": [{"line": "O 1s of atom 130", "is": "the most changed O within 4 Å", "neighbours_(and_how_many_O_each_metal_has)": "Ga at 1.95 Å (3 O), In at 2.14 Å (5 O), In at 2.15 Å (6 O), In at 2.36 Å (6 O)", "from_the_defect_Å": 3.03, "in_the_perfect_film": "In at 2.07 Å (5 O), In at 2.10 Å (6 O), In at 2.12 Å (6 O)", "moved_from_there_Å": 0.29, "initial-state_shift_in_r²SCAN_eV": 0.98, "of_which_the_change_from_the_perfect_film_eV": 1.04, "shift_with_the_hole_eV": {"r²SCAN": 0.77, "LAK": 0.81, "HSE06": 0.82}}, {"line": "Ga 2p of atom 56", "is": "the nearest metal to an H on metal", "neighbours": "O at 1.84, 1.84 and 1.95 Å; H at 1.60 Å; nearest metal Zn at 2.83 Å", "from_the_defect_Å": 1.6, "in_the_perfect_film": "O at 1.81, 1.83, 1.87 and 1.99 Å; nearest metal In at 3.04 Å", "moved_from_there_Å": 1.11, "initial-state_shift_in_r²SCAN_eV": 0.67, "of_which_the_change_from_the_perfect_film_eV": 0.33, "shift_with_the_hole_eV": {"r²SCAN": 0.46, "LAK": 0.48, "HSE06": 0.49}}], "other_atoms_within_4_Å": {"columns": "the atom (and its neighbours), its distance from the defect in Å, its initial-state shift in r²SCAN, and the change in that from the perfect film, in eV", "rows": ["Zn 68 (3 O and 1 H, was 4 O) 1.62 1.07 0.70", "O 90 (InGa2) 2.18 0.13 0.03", "In 12 (5 O, was 6 O) 2.46 -0.04 0.26", "O 152 (In2Zn, was In2Zn2) 2.53 -0.18 -0.06", "Zn 60 (3 O, was 4 O) 2.55 0.33 0.42", "O 128 (In3Zn) 2.56 0.32 0.39", "O 101 (In2Ga) 2.85 -0.28 0.20", "O 91 (InGaZn2) 2.87 -0.34 0.22", "O 165 (In2Ga) 2.88 0.08 0.00", "O 166 (In2Ga, was In2Ga2) 2.98 -0.05 -0.79", "O 98 (InGaZn2, was GaZn2) 3.06 0.35 0.33", "Ga 47 (5 O) 3.20 0.10 0.20", "O 106 (In2GaZn, was In2Ga) 3.22 0.54 0.59", "O 117 (In3Zn) 3.37 -0.14 0.15", "In 20 (6 O) 3.51 0.01 0.02", "In 22 (6 O) 3.70 -0.04 0.00", "Ga 54 (4 O) 3.73 0.12 -0.15", "O 110 (Ga2Zn) 3.75 0.04 -0.02", "Zn 70 (5 O) 3.76 -0.04 0.02", "In 28 (5 O) 3.80 0.36 0.25", "O 132 (In3Zn) 3.91 -0.07 0.06", "In 34 (6 O) 3.98 -0.03 -0.36"]}, "initial-state_shifts_in_r²SCAN_of_the_cell's_101_O": {"mean_change_from_the_perfect_film_of_the_13_within_4_Å_eV": 0.17, "greatest_eV": {"here": 0.98, "at_the_same_sites_in_the_perfect_film": 0.74}, "number_over_+0.8_eV": {"here": 1, "at_the_same_sites_in_the_perfect_film": 0}}, "rough_addition_to_the_shifts_beside_the_defect_if_it_were_alone,_with_no_background_or_free_carriers,_as_a_point_charge_in_the_film's_calculated_static_permittivity_eV": 0.18, "mean_seconds_for_one_hole_on_16_vCPUs,_with_the_last_two_starting_from_r²SCAN's_orbitals": {"the start in PBEsol": 277, "r²SCAN": 460, "LAK": 648, "HSE06": 3234}, "run_times": ["r²SCAN ground state, with core levels and field gradients, in VASP, 2 runs (174 atoms): 684 to 928 s each on 16 vCPUs (AMD EPYC).", "single points with a core hole in r²SCAN, then LAK, then HSE06, in VASP, 2 runs (174 atoms): 3,852 to 5,391 s each on 16 vCPUs (AMD EPYC).", "LAK ground state, with core levels and field gradients, in VASP (174 atoms): 769 s on 16 vCPUs (AMD EPYC).", "HSE06 ground state, with core levels and field gradients, in VASP (174 atoms): 2,888 s on 16 vCPUs (AMD EPYC)."]}